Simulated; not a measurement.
{"formula": "NbNiB2", "space_group": "Pnma", "property": "orbital make-up of the electronic states", "method": {"name": "r²SCAN, with Löwdin's projections of the states", "program": "our DFT code", "known_error": "In our tests on 61 crystals, our DFT code and VASP agreed within 0.05 eV on a centre and 1 point on a share nine times in ten, but another choice of orbitals often changes a share by 10 to 60% of itself, and typically moves a centre by 0.1 eV, or by 0.3 for an early metal's d and 0.7 for a metal's p."}, "notes": ["Our DFT code projects the states on free atoms' orbitals, made orthogonal by Löwdin's method, and our own script averages over energy, so counts and shares are approximate.", "A shell's centre is the mean energy of the middle 80% of its filled states, over all its element's atoms, and its marks are the means around their 10% and 90% points. Its count includes its share of the bonds, so a formally empty shell has one too.", "Energies are from the Fermi level, and states are counted down to −12 eV, or −17 for Nb 4d and B 2p. A shell may have gaps between its marks, so its centre is a mean and needn't be a level. Weight in a distant band can pull a mark far out, and the centre too.", "Densities of states are of both spins, and are converged to about 5%, except beside narrow peaks and in dips. Those at the Fermi level are averaged over about 0.1 eV, so beside a steep edge they take in its tail.", "The rest of the states lies in shells that aren't named, such as most elements' outer s, or in no orbital, as between the atoms. Most metals' empty p shells aren't projected on, so their neighbours' counts and shares take in part of that weight.", "The remaining notes are on the crystal's structure and ground state.", "A crystal with this formula and space group has been made, but this one began from another, predicted structure, and needn't have the same arrangement of atoms."], "caution": "The crystal's structure or ground state is in some doubt; see the notes after the results.", "values": {"filled_shells": {"Nb 4d": {"electrons_per_atom": 4.1, "centre_eV": -3.31, "lower_mark_eV": -7.9, "upper_mark_eV": -0.6}, "Ni 3d": {"electrons_per_atom": 8.7, "centre_eV": -2.76, "lower_mark_eV": -4.9, "upper_mark_eV": -0.9}, "B 2p": {"electrons_per_atom": 2.6, "centre_eV": -4.89, "lower_mark_eV": -9.1, "upper_mark_eV": -1.6}}, "states_at_the_fermi_level_per_eV_per_atom": 0.43, "mean_states_per_eV_per_atom_in_ranges_from_the_fermi_level": {"−1.5 to 0 eV": 0.55, "−0.3 to 0 eV": 0.55, "0 to 0.3 eV": 0.35, "0 to 1.5 eV": 0.24}, "shares_at_the_fermi_level_percent": {"Ni 3d": 44, "Nb 4d": 38, "B 2p": 15, "the rest": 3}, "states_at_the_fermi_level_per_eV_per_atom_of_its_element": {"Nb 4d": 0.65, "Ni 3d": 0.75, "B 2p": 0.12}}, "structure": {"cell": {"a": 5.398, "b": 3.238, "c": 8.796}, "sites": [["Nb", "4c", 0.1309, 0.25, 0.144], ["Ni", "4c", 0.1427, 0.25, 0.4427], ["B", "4c", 0.0301, 0.25, 0.6693], ["B", "4c", 0.2012, 0.25, 0.8363]], "relaxed_in": "r²SCAN", "starting_structure": "a calculated one from the Alexandria database"}, "ground_state": {"method": "r²SCAN", "program": "our DFT code", "energy_above_hull_meV_per_atom": 11, "magnetic_order": "none"}, "notes_on_the_results": {"notes": ["Within 1.5 eV of the Fermi level the density of states, per eV and atom and averaged over about 0.1 eV, is highest (0.90) at −1.20 eV. Within 1.5 eV of the Fermi level it is lowest (0.15) at +1.05 eV.", "The remaining notes are on the crystal's structure and ground state.", "The crystal lies 11 meV per atom above another structure of this formula, one from the Materials Project in space group Pnma too but with its atoms arranged differently."]}, "run_times": {"this_property": ["Our DFT code, r²SCAN single point with density of states (16 atoms, 308 k-points, 1,920-point k-mesh for the density of states): 23 s on 16 vCPUs (AMD EPYC)."]}}